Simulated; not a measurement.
{"formula": "PbS2", "space_group": "I4/mcm", "property": "band gap", "method": {"name": "HSE06, without phonons or spin–orbit coupling, but for the values that name the coupling", "program": "dft", "known_error": "In our tests on 56 compounds of Tl, Pb or Bi, HSE06 without spin–orbit coupling missed the measured gap by 0.5 eV on average, and was usually too wide."}, "notes": ["HSE06's band edges were sought on its k-mesh, at points where the ground state's bands lie at or near their edges, and where its own levels pointed to a narrower gap. So a place that symmetry doesn't fix is usually taken from those bands, and is only rough.", "The change that spin–orbit coupling makes to the gap is from HSE06 made self-consistent with it.", "The gap with the coupling is the one to compare with measurement.", "In our tests on 16 gaps under 4 eV, HSE06 with the coupling was 0.2 eV narrower than measured on average, and it can be 1 eV narrower in an ionic crystal.", "Coordinates of k are in the reciprocal axes of the conventional cell."], "values": {"band_gap_eV": 0.53, "gap_type": "indirect", "valence_top_at": "zone-boundary point k = (0, 0, 1)", "conduction_bottom_at": "near k = (0.76, 0.24, 0)", "least_direct_gap_eV": 1.37, "least_direct_gap_at": "near k = (0.81, 0.19, 0)", "band_gap_with_spin_orbit_eV": 0.25, "least_direct_gap_with_spin_orbit_eV": 1.12}, "structure": {"cell": {"a": 6.153, "c": 7.552}, "sites": [["Pb", "4a", 0, 0, 0.25], ["S", "8h", 0.1194, 0.6194, 0]], "relaxed_in": "r²SCAN", "starting_structure": "a calculated one from the Materials Project"}, "ground_state": {"method": "r²SCAN", "program": "dft", "energy_above_hull_meV_per_atom": 45, "band_gap_eV": 0.28, "band_gap_with_spin_orbit_eV": 0.0, "magnetic_order": "none"}, "run_times": {"this_property": ["HSE06 single point with band energies, 2 runs (6 atoms): 8 s (3×3×3 k-mesh, bands at 3 k-points) and 10 s (5×5×5 k-mesh, bands at 4 k-points) on 16 vCPUs (AMD EPYC).", "HSE06+SOC single point with band energies (6 atoms, 3×3×3 k-mesh, bands at 3 k-points): 35 s on 16 vCPUs (AMD EPYC).", "Together these used 14 vCPU-minutes."]}}